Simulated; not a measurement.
{"formula": "K2ZrO3", "space_group": "Pnma", "property": "spin–orbit splittings at the band edges", "method": {"name": "r²SCAN with spin–orbit coupling", "program": "dft", "known_error": "In our tests on 11 semiconductors with no atom heavier than tellurium, r²SCAN's split-off energies were typically 5% under the measured ones (in Carrier and Wei, arXiv:cond-mat/0403409), while its gaps are usually too narrow, and its spin splittings have had only one test against measurement (Sakano et al., arXiv:1205.3005)."}, "notes": ["The bands, and so the gap, were made self-consistent with spin–orbit coupling, with no atom moved.", "The crystal has an inversion, which with time reversal keeps every level twofold, so no band's spins are split.", "The remaining notes are on the crystal's structure and ground state.", "The gap in r²SCAN is typically 20 to 30% too narrow, by our tests."], "structure": {"cell": {"a": 5.882, "b": 10.449, "c": 6.955}, "sites": [["K", "8d", 0.2337, 0.0857, 0.1135], ["Zr", "4c", 0.2774, 0.25, 0.6585], ["O", "4c", 0.3419, 0.25, 0.3899], ["O", "8d", 0.0149, 0.1214, 0.7293]], "relaxed_in": "r²SCAN", "starting_structure": "a measured one from the Crystallography Open Database"}, "values": {"r²SCAN_gap_without_the_coupling_eV": 4.38, "r²SCAN_gap_with_the_coupling_eV": 4.37, "valence_top_at": "Γ", "conduction_bottom_at": "Γ", "valence_spin_splitting_meV": 0, "valence_spin_splitting_coefficient_α_eV_Å": 0, "conduction_spin_splitting_meV": 0, "conduction_spin_splitting_coefficient_α_eV_Å": 0}, "ground_state": {"method": "r²SCAN", "program": "dft", "energy_above_hull_meV_per_atom": 0, "magnetic_order": "none"}, "notes_on_the_results": {"notes": ["Without the coupling, neither edge is a threefold level that lies clear of the other bands, so no split-off energy is given."]}, "run_times": {"this_property": ["r²SCAN+SOC single point with band energies (24 atoms, 24 k-points, with a search for the band edges over many further k-points): 22 s on 16 vCPUs (AMD EPYC)."]}}